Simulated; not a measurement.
{"formula": "Fe3Co2Ga3", "space_group": "R3m", "property": "Bader charges", "method": {"name": "r²SCAN, with Bader's analysis of the density", "program": "our DFT code", "known_error": "In our tests on over 100 crystals, our DFT code's and VASP's mean charges of an element differed by 0.01 e in the median, and by about 0.3 e at most, in perchlorates, where our DFT code's match a calculation with all the electrons."}, "notes": ["Sites are numbered by element in the order of the structure's list, and are given only where an element's atoms differ by 0.05 e or more.", "A Bader charge is not an oxidation state: in a salt it's usually smaller, and in an alloy it also counts how the atoms share the space.", "Our own script averages the atoms' charges, and gives any maximum of the density on a bond between two like atoms of a non-metal or metalloid to those atoms.", "Electrons between the atoms, as in an electride, count as an atom's unless the density has a maximum there.", "The remaining notes are on the crystal's structure and ground state.", "r²SCAN puts the magnetic metals Cr, Fe and Co too low in energy beside many of their compounds, so one that has been made can seem unstable, most of all where that element is among its competing phases.", "r²SCAN can give a metal moments that are too large, or that the real one lacks, and can choose the wrong order."], "values": {"mean_charges_e": {"Fe": 0.12, "Co": -0.3, "Ga": 0.08}, "charges_of_unlike_sites_e": {"Fe1": 0.07, "Fe2": 0.27, "Fe3": 0.03}, "mean_basin_volumes_Å3": {"Fe": 11.6, "Co": 12.3, "Ga": 12.5}}, "structure": {"cell": {"a": 4.09, "c": 20.059}, "sites": [["Fe", "3a", 0, 0, 0], ["Fe", "3a", 0, 0, 0.1249], ["Fe", "3a", 0, 0, 0.5022], ["Co", "3a", 0, 0, 0.2528], ["Co", "3a", 0, 0, 0.7484], ["Ga", "3a", 0, 0, 0.3797], ["Ga", "3a", 0, 0, 0.6262], ["Ga", "3a", 0, 0, 0.8717]], "relaxed_in": "r²SCAN", "starting_structure": "a calculated one from the Alexandria database"}, "ground_state": {"method": "r²SCAN", "program": "our DFT code", "energy_above_hull_meV_per_atom": 120, "magnetic_order": "ferromagnetic"}, "run_times": {"this_property": ["Our DFT code, r²SCAN single point with Bader charges (8 atoms, 864 k-points, spin-polarised): 2.5 min on 4 vCPUs (AMD EPYC)."]}}